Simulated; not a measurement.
{"formula": "BaBiCoO4", "space_group": "P-1", "property": "band gap and magnetic moments under pressure", "method": {"name": "r²SCAN+U (U = 2.3 eV on Co), from cells of slightly less and more volume with the shape and atoms relaxed, at 0 K", "program": "dft", "known_error": "In our tests of r²SCAN on nine mostly stiff crystals without moments, the gap's dE/d ln V was on average 1.0 eV from the measured one and its dE/dP 7 meV per GPa, though a soft crystal's error per GPa can be many times that, and those tests say nothing of a magnet's slopes."}, "notes": ["The slopes leave out spin–orbit coupling, which can change them.", "The remaining notes are on the crystal's structure and ground state.", "In our tests on oxides, the gap in r²SCAN with a U missed measured ones by 0.5 eV on average, and was about as often too wide as too narrow.", "r²SCAN+U can choose the wrong magnetic order, or give one to a crystal that really has none.", "With a U, an order of the d orbitals can distort a crystal far more than it really does."], "structure": {"cell": {"a": 5.491, "b": 6.892, "c": 7.671, "alpha": 65.92, "beta": 77.62, "gamma": 89.33}, "sites": [["Ba", "2i", 0.2457, 0.2387, 0.0244], ["Bi", "2i", 0.4058, 0.2322, 0.5298], ["Co", "2i", 0.1387, 0.6725, 0.2937], ["O", "2i", 0.0638, 0.0933, 0.7338], ["O", "2i", 0.2241, 0.5741, 0.1141], ["O", "2i", 0.2343, 0.5038, 0.5512], ["O", "2i", 0.438, 0.8711, 0.2309]], "relaxed_in": "r²SCAN+U (U = 2.3 eV on Co)", "starting_structure": "a calculated one from the Alexandria database"}, "values": {"gap_slope_with_pressure_meV_per_GPa": -48.9, "gap_slope_with_log_volume_eV": 1.11, "least_direct_gap_slope_with_log_volume_eV": 1.01, "log_moment_slope_with_log_volume": 0.02, "hydrostatic_bulk_modulus_GPa": 22.8}, "ground_state": {"method": "r²SCAN+U", "program": "dft", "energy_above_hull_meV_per_atom": 92, "band_gap_eV": 2.28, "band_gap_with_spin_orbit_eV": 2.27, "magnetic_order": "antiferromagnetic"}, "notes_on_the_results": {"notes": ["With 2% less and more volume (steps of 0.02 in ln V), and the shape and atoms relaxed, in the same magnetic order, the pressure changes by +0.48 and −0.43 GPa, which is a bulk modulus of 22.8 GPa. Each 1% of volume changes a by 0.08%, b by 0.08% and c by 0.84%, and the angles too.", "The r²SCAN+U gap changes by −22 meV when squeezed and by +23 meV when stretched, so dE/d ln V is 1.11 eV and dE/dP is −48.9 meV per GPa.", "The least direct gap changes by −20 meV when squeezed and by +21 meV when stretched, so its dE/d ln V is 1.01 eV and its dE/dP is −44.4 meV per GPa.", "The integral of the spin density's size, which is 0.58 μB per atom, changes by −0.04% when squeezed and by +0.03% when stretched, so d ln m/d ln V is 0.02.", "The remaining notes are on the crystal's structure and ground state.", "The crystal's relaxation began in space group P2_1/m with 14 atoms in the primitive cell, and didn't keep that symmetry."]}, "run_times": {"this_property": ["r²SCAN+U relaxation in a fixed cell, 9 runs (28 atoms, 90 k-points, spin-polarised): from 60 s (5 steps) to 5.9 min (7 steps) on 16 vCPUs, summing to 33 min.", "r²SCAN+U single point with band energies, 3 runs (28 atoms, 90 k-points, bands at 43 k-points, spin-polarised): 89 s to 2.1 min each on 16 vCPUs (Intel Xeon), summing to 5.5 min.", "Together these used 10 vCPU-hours."]}}